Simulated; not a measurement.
{"formula": "Mg2Pd6H", "space_group": "Fm-3m", "property": "electric field gradients and quadrupole couplings", "method": {"name": "r²SCAN", "program": "our DFT code", "known_error": "In our tests on 74 crystals, 83 quadrupole couplings of various elements lay typically 10% from the measured ones, and within 25% four times in five, though small ones can be far off."}, "notes": ["The gradients are for atoms at rest. Vzz is the tensor's principal value of largest size. A coupling is the size of eQVzz/h, for the isotope's tabulated quadrupole moment Q (Stone, IAEA, INDC(NDS)-0833, 2021).", "The gradient at Pd is what is left of large parts that cancel. In our repeats of gradients over 0.3 × 10²¹ V/m² that passed our other checks, our DFT code's and VASP's sizes differed by over a quarter at 3 of 36 sites of Pd and 12 of 55 of Pt.", "Our tests had no ²H."], "values": {"sites": {"Mg": {"Vzz_1e21_V_per_m2": 0.0}, "Pd": {"Vzz_1e21_V_per_m2": -5.52, "asymmetry": 0.0, "Vzz_axis": "along ⟨100⟩ (towards a neighbouring H)", "isotope": "105Pd", "quadrupole_coupling_size_MHz": 88.1, "highest_NQR_line_MHz": 26.4}, "H": {"Vzz_1e21_V_per_m2": 0.0}}}, "structure": {"cell": {"a": 7.919}, "sites": [["Mg", "8c", 0.25, 0.25, 0.25], ["Pd", "24e", 0.2519, 0, 0], ["H", "4a", 0, 0, 0]], "relaxed_in": "r²SCAN", "starting_structure": "a calculated one from the Alexandria database"}, "ground_state": {"method": "r²SCAN", "program": "our DFT code", "energy_above_hull_meV_per_atom": 5, "magnetic_order": "none"}, "notes_on_the_results": {"notes": ["Among the atoms of Pd, Vzz lies along 3 different directions.", "By Löwdin's projections, Pd's d orbitals hold 9.51 electrons, and dxy + dx²−y² − (dxz + dyz)/2 − dz² is +0.11, with z along the axis of Vzz. These counts move charge from anions to cations, so they compare only between sites with like neighbours, and to about 0.03 electron. A positive imbalance makes Vzz more positive, but uneven p orbitals, which aren't counted, often outweigh it."]}, "run_times": {"this_property": ["Our DFT code, r²SCAN single point with electric field gradients, 2 runs (9 atoms): 10 s (12×12×12 k-mesh) and 25 s (15×15×15 k-mesh) on 4 vCPUs (Intel Xeon).", "Our DFT code, r²SCAN single point (9 atoms, 9×9×9 k-mesh): 17 s on 4 vCPUs (Intel Xeon).", "Together these used 3.5 vCPU-minutes."]}}